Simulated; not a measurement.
{"formula": "La2Mn2O3Se2", "space_group": "I4/mmm", "property": "relaxed structure and formation energy", "method": {"name": "r²SCAN", "program": "dft", "known_error": "On oxides and halides in our tests, it missed measured formation enthalpies by 0.07 eV per atom and volumes by 1% on average. Its competing phases and elements may have used any of our builds. Put on one zero, their energies agreed within 0.13 meV per atom in nine of ten, but about one magnetic run in fifty ended in another state."}, "notes": ["A learned potential took the relaxation's first steps, and DFT finished it. No distortion of lower symmetry was looked for, except any that an order of spins or orbitals brings, so the crystal may be unstable against one.", "The hull is built from a list of measured and predicted phases of these elements, in the same method. Most of those were relaxed by a learned potential and then loosely by DFT, which in a few left the potential's cell as it was.", "In our tests the cohesive energies of 22 transition metals missed by 0.4 eV per atom on average, and a compound carries its elements' errors in proportion.", "A label such as O1 counts that element's sites, in the structure's order.", "Our list of phases has no other structure of this formula, so none was compared.", "r²SCAN can choose the wrong magnetic order, or give one to a crystal that really has none."], "caution": "Some of these results are doubtful; see the notes after them.", "values": {"formation_energy_eV_per_atom": -2.543, "energy_above_hull_meV_per_atom": 0, "cohesive_energy_eV_per_atom": 5.64, "band_gap_eV": 1.31, "gap_is_direct": false, "least_direct_gap_eV": 1.72, "density_g_per_cm3": 6.09, "volume_Å3_per_atom": 17.97, "magnetic_order": "antiferromagnetic", "kind_of_order_is_decided_in_this_method": true, "net_moment_μB_per_formula_unit": 0.0, "dimensions_of_bonding": 3, "is_polar": false, "nearest_neighbours_Å": {"Mn–O": 2.05, "La–O": 2.39, "Mn–Se": 2.8}, "neighbours": {"La": "4 O at 2.39 Å and 4 Se at 3.36 Å [1 more Se at 4.10 Å]", "Mn": "2 O at 2.05 Å (180° apart), 4 Se at 2.80 Å and 4 Mn at 2.91 Å [MnO₂Se₄ octahedron, angles 85 to 95°]", "O1": "4 Mn at 2.05 Å", "O2": "4 La at 2.39 Å", "Se": "4 Mn at 2.80 Å and 4 La at 3.36 Å"}, "shortest_distances_of_other_pairs_Å": {"La–La": 3.78}, "lowest_mixture_of_other_formulas": [{"formula": "La2MnO2Se2", "space_group": "P-4m2", "share_of_atoms": 0.778, "formation_energy_eV_per_atom": -2.717, "structure_is_by_analogy": true}, {"formula": "MnO", "space_group": "I-4m2", "share_of_atoms": 0.222, "formation_energy_eV_per_atom": -1.911, "structure_is_from": "our own calculations"}], "energy_above_that_mixture_meV_per_atom": -5}, "measured": ["The measured magnetic order is antiferromagnetic, in a G-type pattern, at 6 K, by neutron powder diffraction (Ni et al., Physical Review B, 2010).", "The measured ordered moment of its Mn atoms is 4.15 μB, at 6 K, by neutron powder diffraction (Ni et al., Physical Review B, 2010).", "The measured Néel temperature is 168.1 K, by neutron diffraction, on a powder (Free, thesis, 2011).", "The measured direction of the moments is along c, at 6 K, by neutron powder diffraction (Ni et al., Physical Review B, 2010).", "A real order can be non-collinear, or repeat over a longer distance than any of the few arrangements that are calculated.", "An ordered moment that is measured by neutrons includes the orbital part, and in an antiferromagnet is lowered by zero-point fluctuations of the spins, while a calculated one is the spin within a sphere.", "Measured: optical gap 1.56 eV (single crystal, dark exciton).", "Measured: optical gap 1.38 eV (powder, absorption onset)."], "structure": {"cell": {"a": 4.11, "c": 19.154}, "sites": [["La", "4e", 0, 0, 0.1867], ["Mn", "4c", 0, 0.5, 0], ["O", "2a", 0, 0, 0], ["O", "4d", 0, 0.5, 0.25], ["Se", "4e", 0, 0, 0.401]], "relaxed_in": "r²SCAN", "before_relaxation": {"source": "a calculated one from the Materials Project", "space_group": "I4/mmm", "cell": {"a": 4.166, "c": 19.187}, "sites": [["La", "4e", 0, 0, 0.1878], ["Mn", "4c", 0, 0.5, 0], ["O", "2a", 0, 0, 0], ["O", "4d", 0, 0.5, 0.25], ["Se", "4e", 0, 0, 0.3993]]}}, "notes_on_the_results": {"notes": ["Through its 4 O and 4 Se, La shares faces with 4 La, edges with 4 La and 4 Mn, and corners with 4 La and 8 Mn. Through its 2 O and 4 Se, Mn shares faces with 4 Mn, edges with 4 La and 2 Mn, and corners with 8 La and 2 Mn (Mn–O–Mn 180°).", "The formation energy is relative to double hcp La, antiferromagnetic δ-Mn (lower in r²SCAN than its usual form), O₂ molecules and trigonal Se.", "The MnO in the mixture lies 37 meV per atom below its usual form, which is in space group Fm-3m (COD 9006658).", "The relaxed crystal is itself among the listed phases, one from the Materials Project, and the Materials Project or the COD lists a sample in its space group.", "The band gap is indirect, from a point near k = (0.48, 0.14, 0) to the zone-boundary point k = (0, 0, 1). The least direct gap lies at the zone-boundary point k = (0.5, 0, 0.5). Here k is in the reciprocal axes of the conventional cell.", "Without a U, the gap in r²SCAN of a compound with moments on an open d shell can be several times too narrow."]}, "run_times": {"relaxation_and_ground_state": ["r²SCAN single point, 12 runs (spin-polarised): from 10 s (9 atoms, 100 k-points, light settings) to 34 s (9 atoms, 392 k-points) on 4 vCPUs, summing to 3.1 min.", "r²SCAN single point, 3 runs (spin-polarised, light settings): from 11 s (18 atoms, 100 k-points) to 18 s (36 atoms, 50 k-points) on 16 vCPUs (AMD EPYC), summing to 46 s.", "r²SCAN relaxation, 2 runs (9 atoms, spin-polarised, 6 steps): 12 s (147 k-points) and 16 s (64 k-points) on 4 vCPUs (AMD EPYC).", "r²SCAN single point with band energies, 3 runs (9 atoms, 243 k-points, spin-polarised): from 8 s (bands at 30 k-points) to 12 s (bands at 94 k-points) on 16 vCPUs (AMD EPYC), summing to 29 s.", "Together these used 34 vCPU-minutes."]}}